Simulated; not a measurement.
{"formula": "Sb11S18", "space_group": "P1", "property": "plasma frequency and Fermi velocity", "method": {"name": "r²SCAN+rVV10", "program": "The DFT code and BoltzTraP2 26.3.1", "known_error": "In our tests on 28 metals, its plasma frequencies missed the measured ones by 13% in the median and were mostly too high, most of all in the magnets Fe and FeSn, at 1.7 and 2.6 times the measured."}, "notes": ["BoltzTraP2 interpolated the bands from 422 irreducible k-points. The sums over the Fermi surface are at 300 K, without spin–orbit coupling. The plasma frequency is Drude's, unscreened. All electrons are taken to have one mean free path λ, which isn't calculated. Correlations that make electrons heavier are left out."], "caution": "The crystal's structure or ground state is in some doubt; see the notes after the results.", "values": {"plasma_frequency_eV": 0.96, "rms_fermi_velocity_1e5_m_per_s": 2.17, "resistivity_times_mean_free_path_1e-16_ohm_m2": 125, "lowest_plasma_frequency_eV": 0.27, "highest_plasma_frequency_eV": 1.34, "resistivity_times_mean_free_path_along_best_axis_1e-16_ohm_m2": 66.9, "resistivity_times_mean_free_path_along_worst_axis_1e-16_ohm_m2": 982}, "structure": {"cell": {"a": 6.642, "b": 7.938, "c": 15.175, "alpha": 75.82, "beta": 80.99, "gamma": 72.3}, "sites": [["Sb", "1a", 0, 0, 0], ["Sb", "1a", 0.0157, 0.518, -0.0094], ["Sb", "1a", 0.2583, 0.2146, 0.4575], ["Sb", "1a", 0.2157, 0.7349, 0.4502], ["Sb", "1a", 0.3163, 0.3892, 0.6568], ["Sb", "1a", 0.246, 0.9301, 0.688], ["Sb", "1a", 0.4369, 0.5812, 0.1463], ["Sb", "1a", 0.4436, 0.1043, 0.1249], ["Sb", "1a", 0.6301, 0.4163, 0.868], ["Sb", "1a", 0.8664, 0.1627, 0.2769], ["Sb", "1a", 0.8791, 0.6877, 0.2615], ["S", "1a", 0.04, 0.2455, 0.6084], ["S", "1a", 0.1744, 0.4006, 0.1947], ["S", "1a", 0.1759, 0.8568, 0.2107], ["S", "1a", 0.262, 0.717, 0.9505], ["S", "1a", 0.2864, 0.2264, 0.9646], ["S", "1a", 0.5019, 0.3851, 0.5109], ["S", "1a", 0.4652, 0.9093, 0.5419], ["S", "1a", 0.4452, 0.0974, 0.752], ["S", "1a", 0.556, 0.5318, 0.7053], ["S", "1a", 0.5953, 0.4648, 0.3002], ["S", "1a", 0.6, 0.9885, 0.3005], ["S", "1a", 0.7037, 0.8337, 0.0649], ["S", "1a", 0.7087, 0.2893, 0.0777], ["S", "1a", 0.8984, 0.5922, 0.8351], ["S", "1a", 0.8748, 0.1189, 0.848], ["S", "1a", 0.9403, 0.0603, 0.4413], ["S", "1a", 0.9467, 0.5847, 0.424], ["S", "1a", 1.0464, 0.6809, 0.6116]], "relaxed_in": "r²SCAN+rVV10", "starting_structure": "a calculated one from the Materials Project"}, "ground_state": {"method": "r²SCAN+rVV10", "program": "dft", "energy_above_hull_meV_per_atom": 84, "magnetic_order": "none"}, "notes_on_the_results": {"notes": ["The plasma frequency is 1.34 eV at 7° from b, 0.93 at 8° from the normal to the bc plane and 0.27 normal to the ab plane, with a root mean square of 0.96. On their own k-mesh, these sums have 0.19 states per eV and atom at the Fermi level.", "The resistivity times λ is 66.9 × 10⁻¹⁶ Ω m² at 9° from b, 124 at 9° from a and 982 normal to the ab plane, with a harmonic mean of 125.", "The remaining notes are on the crystal's structure and ground state.", "The crystal's relaxation moved far from the starting structure.", "The ground state's Fermi level lies about 0.8 eV below a gap of about 0.5 eV, with 3 holes between them for every 29 atoms."]}, "run_times": {"this_property": ["r²SCAN+rVV10 single point with band energies, 5 runs (29 atoms, 72 k-points): from 80 s (bands at 62 k-points) to 4.1 min (bands at 422 k-points) on 16 vCPUs (AMD EPYC), summing to 15 min.", "BoltzTraP2, band interpolation and Boltzmann transport, 3 runs (29 atoms): from 2 s (5 bands, 164 irreducible k-points) to 3 s (5 bands, 422 irreducible k-points) on 4 vCPUs (AMD EPYC), summing to 8 s.", "Together these used 4.1 vCPU-hours."]}}